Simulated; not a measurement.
{"material": "amorphous SiO₂/largely crystalline HfO₂ with an oxide layer of 75% Ta and 25% Cs", "family": "dipole layers between amorphous silica and largely crystalline hafnia", "design": {"dopant": "Ta", "codopant": "Cs", "share": 25}, "added_cations_1e14_per_cm2": {"Cs": 1.81, "Ta": 5.44}, "method": "Learned potentials made this structure. NEP89 quenched the two films, and PET-MAD relaxed them, and then, with every mass set to 25 u, melted the middle of the stack at 5000 K, held it at 3200 K for 4.5 ps, cooled it to 1400 K in 9 ps and then to 100 K, and relaxed it. r²SCAN at 500 eV (PAW, Γ point, dipole correction) then relaxed it for up to 12 steps, towards 0.12 eV/Å. Atoms tagged 0 stayed where the potentials put them, and those tagged 2 moved as one body. The undoped stacks' and crystalline oxides' values were calculated beforehand in the DFT code, with the same PAW files. A threshold shift is the vacuum step of a blank, which is the same stack with a layer of HfO₂, less this stack's.", "check_against_measurements": "This method missed its check: for six elements, differences between mean shifts were 0.32 V off, where 0.25 was allowed and predicting no change gives 0.44. That supports a large change's direction, and not its size. The other quantities are unchecked. No measured shift was compared for Cs.", "limits": "There is no silicon channel, gate metal or fixed charge, and the layer was put at the interface by hand. The potentials have no explicit long-range electrostatics. PET-MAD's energies favour large dipoles more than r²SCAN's do, so it probably exaggerates differences between layers. The slab's free faces can set its gap. The melt's height is fixed by an assumed volume for each oxide, which the added thickness mostly repeats.", "note": "This is one small glass. Its step scatters from glass to glass by 0.6 to 1.2 V, depending on the layer, so only the mean of many is a prediction. A state's shares are as the DFT code divides it among the atoms, and another division would give other shares.", "zero_of_the_shifts": "The blank only adds HfO₂ to HfO₂, which should shift nothing, yet its vacuum step lies 0.26 ± 0.05 V from that of the stack with no layer, for an unknown cause. So the zero of these shifts is unsure by about that much, and those from the blank were mostly more negative than the measured ones.", "threshold_shift_of_all_cells_V": {"mean": -0.837, "standard_error": 0.093, "cells": 128, "mean_from_the_stack_with_no_layer": -0.572}, "r2SCAN": {"vacuum_step_hafnia_less_silica_eV": -0.645, "slab_gap_eV": 4.206, "highest_filled_state_shares": {"O": 0.95, "Si": 0.0, "Hf": 0.05, "Ta": 0.0, "Cs": 0.0}, "lowest_empty_state_shares": {"O": 0.35, "Si": 0.0, "Hf": 0.06, "Ta": 0.59, "Cs": 0.0}, "threshold_shift_V": -0.875, "largest_force_left_eV_per_angstrom": 0.112, "dopants": {"Cs": {"effective_coordination_number": 7.21, "oxygen_bond_angstrom": 3.16, "share_of_its_oxygens_on_Si": 0.38, "share_of_its_oxygens_on_Hf": 0.44}, "Ta": {"effective_coordination_number": 4.58, "oxygen_bond_angstrom": 1.905, "share_of_its_oxygens_on_Si": 0.18, "share_of_its_oxygens_on_Hf": 0.45}}, "Si_O_Si_bridges": 46, "oxygens_on_one_Si": 4, "O_O_bonds": 0}, "structure_from_the_learned_potentials": {"cell_angstrom": [10.5, 10.5, 30.0], "elements": "O Si O Si O O O Si O O Si Si O O Si Si O Si O Si O O O O O O Si O O Si Si O Si O O O O O O O O O Si O Si Si Si Si O O O O O O O O Si Si O O O O Si Si O O Si O O O O Si O O Hf O Hf O O O O O O O Hf Hf O Hf O O O O O O O O O O O Hf O Hf O O O Hf Hf O Hf O Hf O O O O Hf O O O O O Hf Hf Hf O Hf O Hf O O O O O Hf Hf O Hf Hf Hf O Hf O Hf O O O O O O Ta O Ta Ta O O O O Ta O O O Cs O Ta Cs O Ta O", "tags": "100110101110011100010110001110011100100000011001011110001000101100111110121121111111111222122111222222212111222122212121222111112221211222211122111111111111111111111111", "positions_angstrom": [[6.21, 1.182, 12.213], [8.084, 5.656, 6.739], [2.458, 1.23, 7.936], [2.494, 0.767, 11.771], [4.085, 6.076, 10.051], [4.621, 7.228, 5.644], [2.229, 3.206, 10.021], [8.967, 0.831, 7.324], [3.999, 7.155, 12.337], [5.979, 8.493, 10.888], [1.827, 3.531, 11.56], [7.81, 8.662, 6.941], [7.625, 8.585, 8.574], [8.302, 6.678, 10.677], [3.107, 6.281, 11.329], [6.725, 9.344, 9.72], [8.011, 5.58, 8.368], [2.859, 3.557, 5.906], [8.404, 7.239, 6.412], [8.102, 6.482, 12.267], [5.014, 1.647, 7.382], [8.993, 7.667, 12.908], [0.28, 3.752, 11.992], [6.356, 9.006, 6.309], [0.539, 3.223, 8.104], [4.599, 8.04, 8.108], [5.152, 1.948, 11.247], [9.18, 4.276, 10.114], [6.566, 6.742, 12.716], [5.016, 5.669, 6.058], [3.93, 6.607, 8.534], [5.206, 8.983, 13.485], [1.234, 7.391, 9.346], [2.606, 4.891, 12.017], [9.648, 1.973, 6.375], [4.716, 5.544, 7.636], [1.322, 0.625, 10.619], [10.43, 6.488, 9.092], [6.643, 5.344, 5.974], [5.637, 10.237, 8.898], [2.336, 6.854, 8.292], [2.965, 3.714, 7.518], [6.07, 1.26, 8.529], [7.677, 10.491, 10.427], [5.466, 7.895, 12.333], [10.417, 3.417, 6.585], [4.815, 8.59, 6.578], [9.475, 9.23, 12.803], [9.85, 0.458, 8.618], [10.014, 9.528, 11.262], [4.757, 3.253, 12.114], [2.693, 10.181, 12.932], [1.788, 7.095, 10.854], [3.967, 4.629, 5.312], [7.546, 1.38, 7.882], [0.984, 8.976, 9.184], [7.726, 0.85, 11.814], [3.644, 0.997, 6.794], [3.87, 9.921, 6.363], [9.304, 4.615, 6.355], [3.897, 0.97, 10.971], [1.226, 3.705, 5.603], [9.038, 5.791, 9.55], [9.208, 3.757, 11.625], [8.76, 9.914, 6.536], [3.258, 1.998, 5.547], [0.19, 10.198, 9.885], [6.258, 3.016, 14.591], [5.879, 2.243, 9.821], [8.521, 4.912, 12.59], [10.259, 9.439, 14.188], [2.073, 2.758, 8.47], [3.332, 2.425, 19.034], [3.377, 9.126, 22.867], [8.735, 3.796, 19.469], [3.776, 0.216, 15.643], [1.625, 8.012, 23.152], [1.571, 7.354, 20.928], [1.873, 10.457, 20.577], [5.09, 2.575, 20.94], [10.483, 9.792, 19.246], [2.917, 4.897, 19.594], [5.244, 10.497, 20.943], [4.769, 5.364, 17.597], [3.518, 1.136, 20.59], [3.472, 6.557, 20.495], [8.597, 0.048, 20.645], [10.376, 0.099, 24.255], [8.624, 4.197, 24.681], [5.123, 4.196, 24.688], [1.841, 0.566, 17.415], [8.627, 1.391, 24.63], [1.628, 9.451, 24.679], [8.554, 5.266, 20.914], [5.2, 7.785, 21.043], [9.14, 9.201, 16.942], [10.375, 9.126, 22.866], [8.624, 9.448, 24.681], [5.125, 6.639, 24.631], [3.377, 5.346, 24.257], [10.372, 1.349, 22.67], [3.377, 0.096, 24.258], [1.622, 6.64, 24.624], [8.622, 2.516, 21.072], [1.621, 1.392, 24.627], [10.462, 0.933, 20.558], [10.213, 6.562, 20.566], [10.252, 2.309, 19.082], [6.876, 0.097, 24.257], [3.378, 3.877, 22.866], [8.624, 2.761, 23.155], [6.868, 10.408, 18.864], [6.871, 3.878, 22.868], [3.377, 1.35, 22.675], [5.126, 9.447, 24.684], [1.528, 3.492, 19.127], [6.87, 6.6, 22.675], [3.889, 0.004, 18.766], [6.873, 9.128, 22.865], [1.626, 2.481, 20.991], [10.375, 6.599, 22.671], [8.624, 8.012, 23.155], [6.874, 5.346, 24.259], [1.985, 9.521, 18.665], [6.914, 2.821, 19.159], [8.561, 9.153, 19.061], [7.407, 5.349, 18.704], [5.251, 9.157, 19.446], [1.628, 4.198, 24.681], [3.376, 6.6, 22.673], [5.129, 1.39, 24.633], [0.15, 4.875, 19.612], [8.627, 6.638, 24.625], [5.001, 3.739, 19.031], [6.92, 6.457, 20.475], [10.376, 3.875, 22.866], [5.125, 8.009, 23.156], [1.627, 2.761, 23.154], [10.376, 5.346, 24.254], [1.209, 8.249, 17.34], [6.921, 1.26, 20.519], [6.812, 7.875, 18.953], [5.124, 2.759, 23.158], [6.874, 1.352, 22.673], [3.386, 2.66, 15.033], [1.948, 8.433, 14.922], [9.447, 7.127, 18.654], [4.471, 8.0, 15.911], [8.598, 2.249, 11.762], [5.202, 6.319, 16.116], [2.198, 2.233, 12.456], [0.046, 8.439, 15.912], [4.689, 3.535, 14.04], [1.965, 3.247, 17.152], [9.828, 6.717, 15.837], [8.63, 7.888, 20.951], [4.597, 5.36, 14.621], [3.243, 1.838, 16.897], [7.071, 6.429, 16.126], [8.277, 10.35, 12.95], [5.277, 5.323, 20.389], [6.909, 0.464, 15.821], [9.241, 4.367, 17.33], [3.506, 9.291, 14.537], [0.054, 3.129, 15.042], [3.511, 8.007, 19.095], [8.596, 6.06, 17.295], [4.947, 2.557, 17.279]]}, "structure_after_r2SCAN": {"cell_angstrom": [10.5, 10.5, 30.0], "elements": "O Si O Si O O O Si O O Si Si O O Si Si O Si O Si O O O O O O Si O O Si Si O Si O O O O O O O O O Si O Si Si Si Si O O O O O O O O Si Si O O O O Si Si O O Si O O O O Si O O Hf O Hf O O O O O O O Hf Hf O Hf O O O O O O O O O O O Hf O Hf O O O Hf Hf O Hf O Hf O O O O Hf O O O O O Hf Hf Hf O Hf O Hf O O O O O Hf Hf O Hf Hf Hf O Hf O Hf O O O O O O Ta O Ta Ta O O O O Ta O O O Cs O Ta Cs O Ta O", "tags": "100110101110011100010110001110011100100000011001011110001000101100111110121121111111111222122111222222212111222122212121222111112221211222211122111111111111111111111111", "positions_angstrom": [[6.193, 1.231, 12.182], [8.084, 5.656, 6.739], [2.458, 1.23, 7.936], [2.591, 0.815, 11.667], [4.087, 6.084, 10.049], [4.621, 7.228, 5.644], [2.204, 3.245, 10.012], [8.967, 0.831, 7.324], [4.028, 7.204, 12.306], [5.994, 8.4, 10.77], [1.85, 3.544, 11.574], [7.81, 8.662, 6.941], [7.625, 8.585, 8.574], [8.352, 6.708, 10.671], [3.114, 6.302, 11.329], [6.735, 9.349, 9.704], [8.011, 5.58, 8.368], [2.859, 3.557, 5.906], [8.404, 7.239, 6.412], [8.16, 6.512, 12.26], [5.014, 1.647, 7.382], [8.966, 7.763, 12.897], [0.309, 3.7, 12.034], [6.356, 9.006, 6.309], [0.539, 3.223, 8.104], [4.599, 8.04, 8.108], [5.209, 2.046, 11.168], [9.228, 4.295, 10.132], [6.594, 6.681, 12.642], [5.016, 5.669, 6.058], [3.93, 6.607, 8.534], [5.44, 9.022, 13.307], [1.232, 7.393, 9.346], [2.622, 4.913, 12.012], [9.648, 1.973, 6.375], [4.716, 5.544, 7.636], [1.364, 0.632, 10.581], [10.43, 6.488, 9.092], [6.643, 5.344, 5.974], [5.637, 10.237, 8.898], [2.336, 6.854, 8.292], [2.965, 3.714, 7.518], [6.07, 1.26, 8.529], [7.65, 10.496, 10.441], [5.535, 7.847, 12.226], [10.417, 3.417, 6.585], [4.815, 8.59, 6.578], [9.52, 9.294, 12.736], [9.85, 0.458, 8.618], [9.991, 9.56, 11.184], [4.88, 3.411, 11.949], [2.921, 10.21, 12.766], [1.793, 7.111, 10.854], [3.967, 4.629, 5.312], [7.546, 1.38, 7.882], [0.984, 8.976, 9.184], [7.722, 0.893, 11.803], [3.644, 0.997, 6.794], [3.87, 9.921, 6.363], [9.304, 4.615, 6.355], [3.938, 1.122, 10.808], [1.226, 3.705, 5.603], [9.045, 5.792, 9.552], [9.246, 3.78, 11.651], [8.76, 9.914, 6.536], [3.258, 1.998, 5.547], [0.214, 10.218, 9.858], [6.63, 3.23, 14.339], [5.98, 2.299, 9.768], [8.606, 4.968, 12.595], [10.5, 9.542, 13.971], [2.073, 2.758, 8.47], [3.788, 2.619, 18.737], [3.834, 9.293, 22.512], [9.178, 3.946, 19.132], [4.14, 0.311, 15.412], [2.082, 8.179, 22.797], [2.008, 7.545, 20.563], [2.335, 10.621, 20.242], [5.554, 2.735, 20.6], [10.917, 9.885, 19.002], [3.289, 5.089, 19.311], [5.662, 10.658, 20.58], [5.139, 5.521, 17.389], [3.956, 1.302, 20.256], [3.912, 6.722, 20.16], [9.033, 0.203, 20.318], [10.832, 0.266, 23.9], [9.081, 4.364, 24.326], [5.58, 4.363, 24.333], [2.177, 0.662, 17.122], [9.084, 1.558, 24.275], [2.084, 9.618, 24.324], [9.001, 5.43, 20.561], [5.657, 7.962, 20.684], [9.55, 9.454, 16.69], [10.831, 9.294, 22.511], [9.081, 9.616, 24.326], [5.582, 6.806, 24.276], [3.833, 5.513, 23.902], [10.829, 1.516, 22.315], [3.834, 0.263, 23.903], [2.079, 6.808, 24.269], [9.086, 2.665, 20.72], [2.078, 1.559, 24.272], [10.899, 1.09, 20.222], [10.651, 6.724, 20.197], [10.693, 2.448, 18.726], [7.332, 0.264, 23.902], [3.834, 4.044, 22.511], [9.08, 2.928, 22.8], [7.305, 10.557, 18.54], [7.328, 4.045, 22.512], [3.834, 1.517, 22.32], [5.582, 9.614, 24.329], [1.964, 3.67, 18.81], [7.327, 6.767, 22.32], [4.322, 0.21, 18.352], [7.33, 9.295, 22.51], [2.058, 2.64, 20.644], [10.832, 6.766, 22.316], [9.081, 8.179, 22.8], [7.33, 5.513, 23.904], [2.393, 9.629, 18.374], [7.38, 2.923, 18.813], [8.986, 9.297, 18.746], [7.752, 5.441, 18.393], [5.677, 9.323, 19.082], [2.085, 4.366, 24.326], [3.833, 6.767, 22.318], [5.585, 1.557, 24.278], [0.561, 5.042, 19.224], [9.083, 6.805, 24.27], [5.512, 3.882, 18.729], [7.35, 6.614, 20.134], [10.833, 4.042, 22.511], [5.582, 8.177, 22.801], [2.084, 2.928, 22.798], [10.833, 5.514, 23.899], [1.545, 8.29, 17.16], [7.371, 1.395, 20.186], [7.215, 8.021, 18.588], [5.581, 2.926, 22.803], [7.33, 1.519, 22.318], [3.793, 2.687, 14.811], [2.217, 8.536, 14.741], [9.771, 7.228, 18.308], [4.754, 8.147, 15.741], [8.58, 2.292, 11.733], [5.509, 6.464, 15.897], [2.275, 2.235, 12.423], [0.416, 8.553, 15.708], [5.013, 3.688, 13.872], [2.38, 3.322, 16.855], [10.136, 6.886, 15.552], [9.066, 8.04, 20.602], [4.774, 5.488, 14.479], [3.675, 1.917, 16.699], [7.379, 6.524, 15.81], [8.339, 10.427, 12.939], [5.701, 5.481, 20.09], [7.17, 0.639, 15.646], [9.58, 4.459, 16.968], [3.796, 9.375, 14.358], [0.242, 2.303, 15.171], [3.955, 8.185, 18.759], [8.921, 6.146, 16.954], [5.388, 2.698, 16.978]]}, "run_times": ["melt and quench of 2 cells with the learned potential PET-MAD, 64 runs (168 atoms): 2,110 to 6,771 s each on 4 vCPUs (AMD EPYC, Intel Xeon).", "r²SCAN relaxation, 128 runs (168 atoms): 144 to 1,174 s each on 16 vCPUs (AMD EPYC, Intel Xeon).", "HSE06 single point, 4 runs (168 atoms): 467 to 1,101 s each on 16 vCPUs (AMD EPYC)."]}